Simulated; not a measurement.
{"formula": "V3Br8", "space_group": "R-3m", "property": "relaxed structure and formation energy", "method": {"name": "r²SCAN+U+rVV10 (U = 1 eV on V)", "program": "dft", "known_error": "On oxides and halides with a U in our tests, it missed measured formation enthalpies by 0.03 eV per atom and volumes by 2% on average. Its competing phases and elements may have used any of our builds. Put on one zero, their energies agreed within 0.13 meV per atom in nine of ten, but about one magnetic run in fifty ended in another state."}, "notes": ["A learned potential took the relaxation's first steps, and DFT finished it. No distortion of lower symmetry was looked for, except any that an order of spins or orbitals brings, so the crystal may be unstable against one.", "The hull is built from a list of measured and predicted phases of these elements, in the same method. Most of those were relaxed by a learned potential and then loosely by DFT, which in a few left the potential's cell as it was.", "The energies of the metals with a U, and of O₂, F₂ and Cl₂, each have a shift that is fitted to measured formation enthalpies.", "The states at the Fermi level are averaged over about 0.1 eV.", "A label such as Br1 counts that element's sites, in the structure's order.", "The formation energy is relative to V's fitted energy and solid Br₂.", "Our list of phases has no other structure of this formula, so none was compared.", "r²SCAN+U+rVV10 can choose the wrong magnetic order, or give one to a crystal that really has none."], "caution": "Some of these results are doubtful; see the notes after them.", "values": {"formation_energy_eV_per_atom": -1.079, "energy_above_hull_meV_per_atom": 13, "band_gap_eV": 0.0, "states_at_fermi_level_per_eV_per_atom": 0.58, "unenhanced_sommerfeld_coefficient_mJ_per_K2_per_mol_of_atoms": 1.36, "density_g_per_cm3": 4.48, "volume_Å3_per_atom": 26.69, "magnetic_order": "ferromagnetic", "kind_of_order_is_decided_in_this_method": false, "net_moment_μB_per_formula_unit": 7.0, "dimensions_of_bonding": 2, "is_polar": false, "nearest_neighbours_Å": {"V–Br": 2.55}, "neighbours": {"V": "6 Br (4 at 2.55, 1 at 2.63 and 1 at 2.64 Å) [VBr₆ octahedron]", "Br1": "3 V at 2.64 Å", "Br2": "3 V at 2.63 Å", "Br3": "2 V at 2.55 Å (94° apart)", "Br4": "2 V at 2.55 Å (94° apart)"}, "shortest_distances_of_other_pairs_Å": {"V–V": 3.73}, "lowest_mixture_of_other_formulas": [{"formula": "VBr3", "space_group": "P-1", "share_of_atoms": 0.727, "formation_energy_eV_per_atom": -1.048, "structure_is_by_analogy": true}, {"formula": "VBr2", "space_group": "P-3m1", "share_of_atoms": 0.273, "formation_energy_eV_per_atom": -1.209, "structure_is_from": "the Materials Project"}], "energy_above_that_mixture_meV_per_atom": 13}, "structure": {"cell": {"a": 7.458, "c": 36.568}, "sites": [["V", "18h", 0.1666, 0.8334, 0.4164], ["Br", "6c", 0, 0, 0.2086], ["Br", "6c", 0, 0, 0.3751], ["Br", "18h", 0.1611, 0.8389, 0.5449], ["Br", "18h", 0.1616, 0.8384, 0.7111]], "relaxed_in": "r²SCAN+U+rVV10 (U = 1 eV on V)", "before_relaxation": {"source": "a guess, made by putting other elements into another crystal's structure, and relaxing or resizing it with learned potentials", "space_group": "R-3m", "cell": {"a": 7.556, "c": 40.756}, "sites": [["V", "18h", 0.1666, 0.8334, 0.4157], ["Br", "6c", 0, 0, 0.2144], ["Br", "6c", 0, 0, 0.3792], ["Br", "18h", 0.159, 0.841, 0.5498], ["Br", "18h", 0.159, 0.841, 0.7146]]}}, "notes_on_the_results": {"notes": ["Through its 6 Br, V shares edges with 4 V.", "The strongest bonds, judged by their lengths, form layers, and the shortest contact between those is Br–Br at 3.78 Å.", "The magnetic order is undecided, since the lowest states are too close to rank with confidence.", "Occupations of the d shells' natural orbitals, out of 1 for each spin, with U = 1 eV on V: V, majority 0.99 × 2, 0.49, 0.32, 0.22 and minority 0.21, 0.17, 0.07, 0.04 × 2.", "The electrons with a U may settle in several states, and this is the lowest that a search found in this cell.", "Its Fermi level lies about 0.2 eV above a gap of about 0.6 eV, with 2 electrons between them for every 22 atoms.", "The crystal comes out as a metal with its U, which suits insulators: a U favours moments, and an order of charges or orbitals that would open a gap can be missed."]}, "run_times": {"relaxation_and_ground_state": ["The learned potential PET-OMat, first guess at the structure, which DFT may not use (22 atoms): 9 s on 4 vCPUs (AMD EPYC).", "r²SCAN+U+rVV10 single point, 25 runs (spin-polarised): from 6 s (22 atoms, 49 k-points, light settings) to 3.1 min (44 atoms, 32 k-points, light settings) on 16 vCPUs, summing to 21 min.", "r²SCAN+U+rVV10 single point, 3 runs (22 atoms, light settings): from 15 s (16 k-points, spin-polarised) to 16 s (49 k-points) on 4 vCPUs (Intel Xeon), summing to 46 s.", "r²SCAN+U+rVV10 search for the lowest filling of the orbitals, 2 runs (22 atoms, 4 k-points, spin-polarised, light settings): 39 s to 3.4 min each on 4 vCPUs.", "r²SCAN+U+rVV10 relaxation, 12 runs (spin-polarised): from 8 s (22 atoms, 64 k-points, 2 steps) to 4.9 min (44 atoms, 32 k-points, 9 steps) on 16 vCPUs, summing to 19 min.", "r²SCAN+U+rVV10 single point with band energies, 2 runs (22 atoms, 200 k-points, spin-polarised): 18 s (bands at 37 k-points) and 28 s (bands at 48 k-points) on 16 vCPUs (AMD EPYC).", "Together these used 11 vCPU-hours."]}}